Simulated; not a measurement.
{"property": "formation energy and charge levels of a defect in a 2D semiconductor or insulator", "host": "monolayer MoS₂ (2H) under 2% biaxial tension", "formula": "MoS2", "defect": "N on a site of S", "symbol": "N_S", "series": ["Atoms on a site of S, in monolayer MoS₂ under 2% biaxial tension, with what is put in changing", "N_S in monolayer MoS₂, with the biaxial strain changing"], "method": "Plane-wave PAW DFT in our DFT code, on a free-standing monolayer that repeats only in its plane, with no symmetry and no vibrations. r²SCAN+rVV10 made 60 rough relaxations in a cell of 48 sites at one k-point, from different sites, remade bonds, random moves and net spins, and from the lowest neutral shapes among 120 relaxations in the learned potential PET-MAD and in another. r²SCAN+rVV10 relaxed the lowest few at each charge in the main cell of 108 sites at Γ, and HSE06, which has no dispersion here, relaxed the lowest few of those, and each charge's shape at the next. r²SCAN+rVV10 also tried HSE06's lowest. rev-vdW-DF2 relaxed only r²SCAN+rVV10's lowest, or failing that HSE06's. Each of these three functionals has its own lattice, which is strained and held. Forces were brought under 0.025 eV/Å. The charges from −2 to +2 were tried. The screened hybrid is a single point on HSE06's structure. It is r²SCAN with a share of exact exchange that follows the sheet's calculated screening, from 6% at short range to 100% at long range. Spin–orbit coupling is only in the values that name it, which are single points with any moment along the normal. Each listed charge's lowest state in the main cell was tested by our DFT code's search for lower electronic states. A charged cell is corrected to a lone defect by our own form of the dielectric-slab correction (after Komsa and others, Phys. Rev. X 4, 031044), with r²SCAN+rVV10's static polarisabilities and the far atoms' potentials.", "lab_check_and_known_error": "This kind missed its lab check for levels, sites and ionisation energies, and passed it for the type of doping. The levels were measured by tunnelling in Mo and W dichalcogenides on substrates, while these sheets are free, and are themselves uncertain by 0.1 to 0.35 eV. With spin–orbit shifts added, HSE06's one-electron levels missed 21 measured depths by 0.30 eV on average (14% of the gap, against a mark of 10%), mostly by being shallower, and ordered 87% of clearly different pairs rightly. Its charge transition levels missed 12 by 0.29 eV (15%), the screened hybrid's by 0.27 (14%), and both ordered only 55% rightly. HSE06 had the measured type of doping in 24 of 26 cases, and the site, shape or spin in 10 of 14, some of them measured on thicker crystals, and two hosts' ionisation energies missed by 3% on average. Before doubtful measurements were set aside those were 25 of 29, 10 of 15 and, for three hosts, 6%. No formation energy was checked against a measurement. In r²SCAN+rVV10, and mostly in Mo and W dichalcogenides, a cell about twice as large moved formation energies and levels by 0.02 eV on average (under 1% of the mean energy or gap), though a shallow carrier's can move by 0.2. In that functional VASP repeated 49 formation energies to 0.02 eV on average (0.7% of their mean size), and 99 levels to under 0.01 eV (0.3% of the gap). In 59 cases from across this kind, a search with three times the starts found an HSE06 state that was over 0.1 eV lower (4% of a typical gap) at 10 of 195 charges, by up to 0.85 eV, though at none in a Mo or W dichalcogenide.", "definitions": "A defect counts as named while its guests stay near their sites and no other atom leaves its own by most of a bond. Other defects of the same atoms, such as swaps, weren't searched in full. Charge transition levels are thermodynamic, between the lowest shapes and spins found at each charge, and include the weakly screened energy of charging a sheet in vacuum. Of the band gaps, only the screened hybrid's and G₀W₀'s have that energy too, so a level just beyond another method's edge (a negative depth) can be inside a free sheet's gap. The screened hybrid's depths can be a few tenths of an eV too large, as its gap is mostly wider than G₀W₀'s and lacks spin–orbit coupling. A substrate or a dielectric would narrow the gap, and make donors and acceptors shallower. A carrier spreads over the cell if its mean weight on the outer half of the atoms is over 60% of that on all. A charge that is only such a carrier isn't counted, and a method that doesn't hold a charge has no value for its levels. A defect that is positive at mid-gap acts as a donor, and one that is negative as an acceptor, while a neutral one may still be a deep trap. There two charges are given where a level lies within 0.1 eV, and a neutral defect's spread carrier counts as given up. The screening length is 2π times the in-plane polarisability. One-electron levels are Kohn–Sham eigenvalues above that method's valence band, aligned by the far atoms with no charge correction. They're among the ten bands on either side of the last filled one, less those that spread over the cell. Without spin or spin–orbit coupling each holds two electrons. HSE06's solid reservoirs have r²SCAN+rVV10's cells, which are scaled to its own minimum unless they hold layers, chains or molecules. In a limit that is rich in one of the host's elements, the monolayer sets the other's, and no further compound is considered. A method in which the monolayer is unstable against its elements has no such limits. Heights count from the bent sheet, and nearest atoms are in Å from the defect's middle, with z along the normal. Moments are Hirshfeld's. A small v is a vacancy.", "notes": ["At the charge +2, r²SCAN+rVV10 didn't hold a further hole at the defect.", "At the charge -2, r²SCAN+rVV10 didn't hold a further electron at the defect."], "host_values": {"lattice_constants_Å": {"HSE06": [3.213], "r²SCAN+rVV10": [3.236], "rev-vdW-DF2": [3.233]}, "bonds_in_HSE06_Å": {"Mo–S": [2.4]}, "band_gap_eV": {"HSE06": 1.75, "screened hybrid": 2.24, "r²SCAN+rVV10": 1.29, "rev-vdW-DF2": 1.31, "r²SCAN+rVV10 with spin–orbit coupling": 1.29}, "valence_band_from_the_vacuum_eV": {"HSE06": -6.28, "screened hybrid": -6.51, "r²SCAN+rVV10": -6.02, "rev-vdW-DF2": -6.06, "r²SCAN+rVV10 with spin–orbit coupling": -6.01}, "static_screening_length_in_r²SCAN+rVV10_Å": 43.9, "formation_energy_eV_per_formula_unit": {"HSE06": -2.88, "r²SCAN+rVV10": -2.74, "rev-vdW-DF2": -2.64}}, "formation_energy_when_neutral_eV": {"from N₂ gas and α-S": {"HSE06": 2.41, "r²SCAN+rVV10": 2.02, "rev-vdW-DF2": 1.94}, "on the two limits": "They are lower bounds, since a guest's own compounds with the host's elements may form first, which can raise them by several eV.", "Mo-rich, with N from N₂ gas": {"HSE06": 0.97, "r²SCAN+rVV10": 0.66, "rev-vdW-DF2": 0.62}, "S-rich, with N from N₂ gas": {"HSE06": 2.41, "r²SCAN+rVV10": 2.02, "rev-vdW-DF2": 1.94}}, "charge_with_the_Fermi_level_at_mid_gap": {"HSE06": "0", "screened hybrid": "0", "r²SCAN+rVV10": "0", "rev-vdW-DF2": "0"}, "charges_stable_within_the_gap": {"HSE06": [0, -1], "screened hybrid": [1, 0, -1]}, "charge_transition_levels": [{"transition": "(+1/0)", "from_the_vacuum_eV": {"HSE06": -6.33, "screened hybrid": -6.29, "r²SCAN+rVV10": -6.15, "rev-vdW-DF2": -6.17, "r²SCAN+rVV10 with spin–orbit coupling": -6.15}, "above_the_valence_band_eV": {"HSE06": -0.05, "screened hybrid": 0.22, "r²SCAN+rVV10": -0.14, "rev-vdW-DF2": -0.11, "r²SCAN+rVV10 with spin–orbit coupling": -0.14}, "below_the_conduction_band_eV": {"HSE06": 1.8, "screened hybrid": 2.02, "r²SCAN+rVV10": 1.43, "rev-vdW-DF2": 1.42, "r²SCAN+rVV10 with spin–orbit coupling": 1.43}}, {"transition": "(0/-1)", "from_the_vacuum_eV": {"HSE06": -5.27, "screened hybrid": -5.26, "r²SCAN+rVV10": -5.23, "rev-vdW-DF2": -5.27, "r²SCAN+rVV10 with spin–orbit coupling": -5.23}, "above_the_valence_band_eV": {"HSE06": 1.01, "screened hybrid": 1.24, "r²SCAN+rVV10": 0.79, "rev-vdW-DF2": 0.78, "r²SCAN+rVV10 with spin–orbit coupling": 0.78}, "below_the_conduction_band_eV": {"HSE06": 0.74, "screened hybrid": 1.0, "r²SCAN+rVV10": 0.51, "rev-vdW-DF2": 0.53, "r²SCAN+rVV10 with spin–orbit coupling": 0.51}}], "agreement_of_the_methods": "HSE06, r²SCAN+rVV10 and rev-vdW-DF2 agree on the sign of the formation energy from the elements, and span 0.47 eV, or 20% of the largest. HSE06, screened hybrid, r²SCAN+rVV10 and rev-vdW-DF2 agree on its charge at mid-gap. From the vacuum, the 4 functionals' (+1/0) levels span 0.18 eV, or 10% of HSE06's gap. From the vacuum, the 4 functionals' (0/-1) levels span 0.04 eV, or 2% of HSE06's gap.", "states": [{"charge": 1, "method": "HSE06", "net_spin_μB": 0, "structure": "One N lies 0.65 Å inwards from a site of S, with 3 Mo at 1.98 Å.", "Bader_charges_e": ["N -1.13"], "one_electron_levels_in_the_gap_eV": {"HSE06": ["0.52: empty, 50% on Mo, 35% on S, 15% on N"], "r²SCAN+rVV10 with spin–orbit coupling": ["0.25 (×2): empty"]}, "charge_correction_eV": 0.71, "nearest_atoms": ["N 0.00 0.00 0.82", "Mo 1.52 0.88 -0.07", "Mo 0.00 -1.76 -0.07", "Mo -1.52 0.88 -0.07", "S 0.00 0.00 -1.77", "S -1.58 2.75 1.48", "S -3.17 -0.01 1.48", "S 1.59 -2.74 1.48", "S 3.17 -0.01 1.48", "S 1.58 2.75 1.48", "S -1.59 -2.74 1.48"]}, {"charge": 0, "method": "HSE06", "net_spin_μB": 1, "structure": "One N lies 0.61 Å inwards from a site of S, with 3 Mo at 2.00 Å.", "largest_moments_μB": ["N 0.34", "Mo 0.07", "Mo 0.07", "Mo 0.07", "Mo 0.07", "Mo 0.07", "Mo 0.07"], "Bader_charges_e": ["N -1.12"], "one_electron_levels_in_the_gap_eV": {"HSE06": ["0.14: up, filled, 57% on Mo, 36% on S, 7% on N", "0.90: down, empty, 44% on Mo, 35% on S, 21% on N"], "r²SCAN+rVV10 with spin–orbit coupling": ["0.16: filled", "0.47: empty"]}, "nearest_atoms": ["N 0.00 0.00 0.87", "Mo 0.00 -1.76 -0.08", "Mo 1.52 0.88 -0.08", "Mo -1.52 0.88 -0.08", "S 0.00 0.00 -1.75", "S -1.57 2.73 1.48", "S 1.58 -2.73 1.48", "S 3.15 0.00 1.48", "S -3.15 0.00 1.48", "S 1.58 2.73 1.48", "S -1.58 -2.73 1.48"]}, {"charge": -1, "method": "HSE06", "net_spin_μB": 0, "structure": "One N lies 0.55 Å inwards from a site of S, with 3 Mo at 2.01 Å.", "Bader_charges_e": ["N -1.18"], "one_electron_levels_in_the_gap_eV": {"HSE06": ["0.45: filled, 50% on Mo, 34% on S, 16% on N"], "r²SCAN+rVV10 with spin–orbit coupling": ["0.41 (×2): filled"]}, "charge_correction_eV": 0.74, "nearest_atoms": ["N 0.00 0.00 0.93", "Mo 1.50 0.87 -0.09", "Mo 0.00 -1.73 -0.09", "Mo -1.50 0.87 -0.09", "S 0.00 0.00 -1.77", "S -1.58 2.71 1.49", "S 1.56 -2.72 1.49", "S -3.14 0.01 1.49", "S -1.56 -2.72 1.49", "S 3.14 0.01 1.49", "S 1.57 2.71 1.49"]}], "run_times": ["r²SCAN+rVV10 single point in our DFT code (48 atoms): 21 s on 4 vCPUs (Intel Xeon).", "r²SCAN+rVV10 rough relaxations of the search, up to eight in turn, in our DFT code, 14 runs (48 atoms): 24 to 1,419 s each on 4 vCPUs (AMD EPYC, Intel Xeon).", "relaxations with a learned potential, and not DFT (48 atoms): 7 s on one shared H100.", "relaxations with the learned potential PET-MAD, and not DFT (48 atoms): 116 s on 16 vCPUs (AMD EPYC).", "r²SCAN+rVV10 single point in our DFT code, 5 runs (108 atoms): 31 to 148 s each on 16 vCPUs (AMD EPYC, Intel Xeon).", "r²SCAN+rVV10 relaxation in our DFT code, 5 runs (108 atoms): 75 to 336 s each on 16 vCPUs (AMD EPYC, Intel Xeon).", "HSE06 single point in our DFT code (108 atoms): 224 s on 16 vCPUs (Intel Xeon).", "HSE06 relaxation in our DFT code, 3 runs (108 atoms): 12 to 18 s each on one H100.", "HSE06 search for a lower electronic state in our DFT code, 3 runs (108 atoms): 46 to 73 s each on one H100.", "r²SCAN+rVV10 search for a lower electronic state in our DFT code, 3 runs (108 atoms): 251 to 1,571 s each on 16 vCPUs (Intel Xeon).", "screened hybrid single point in our DFT code (108 atoms): 23 s on one H100.", "screened hybrid single point with a search for a lower electronic state in our DFT code, 3 runs (108 atoms): 40 to 96 s each on one H100.", "rev-vdW-DF2 single point in our DFT code (108 atoms): 35 s on 16 vCPUs (AMD EPYC).", "rev-vdW-DF2 relaxation with a search for a lower electronic state in our DFT code, 3 runs (108 atoms): 116 to 190 s each on 16 vCPUs (AMD EPYC, Intel Xeon).", "r²SCAN+rVV10 spin–orbit single point in our DFT code (108 atoms): 21 s on one H100.", "r²SCAN+rVV10 spin–orbit single point with a search for a lower electronic state in our DFT code, 3 runs (108 atoms): 19 to 31 s each on one H100."]}